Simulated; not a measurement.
{"formula": "TbY3S6", "space_group": "P2_1/m", "property": "band gap", "method": {"name": "HSE06, without phonons or spin–orbit coupling", "program": "our DFT code", "known_error": "In our tests on six semiconductors with 4f electrons in the core, HSE06's gap was narrower than the measured one, mostly an edge of absorption, by 0.35 eV on average and by up to 0.6."}, "notes": ["Real 4f levels can lie within the gap, and absorb light below it.", "The remaining notes are on the crystal's structure and ground state.", "Tb is calculated as trivalent, with its 4f electrons held in the core, so their moment and levels are left out. Its PAW file is pslibrary's, regenerated with an added f projector that was set by agreement with VASP."], "structure": {"cell": {"a": 11.022, "b": 3.948, "c": 11.289, "beta": 108.69}, "sites": [["Tb", "2e", 0.0448, 0.25, 0.1906], ["Y", "2e", 0.1612, 0.25, 0.584], ["Y", "2e", 0.4333, 0.25, 0.3315], ["Y", "2e", 0.6826, 0.25, 0.0034], ["S", "2e", 0.1108, 0.25, 0.9622], ["S", "2e", 0.3981, 0.25, 0.563], ["S", "2e", 0.477, 0.25, 0.1127], ["S", "2e", 0.7449, 0.25, 0.7765], ["S", "2e", 0.8092, 0.25, 0.2509], ["S", "2e", 0.9185, 0.25, 0.5982]], "relaxed_in": "r²SCAN", "starting_structure": "a calculated one from the Alexandria database"}, "values": {"band_gap_eV": 1.95, "gap_type": "direct", "valence_top_at": "Γ", "conduction_bottom_at": "Γ", "least_direct_gap_eV": 1.95}, "ground_state": {"method": "r²SCAN", "program": "our DFT code", "energy_above_hull_meV_per_atom": 8, "band_gap_eV": 1.46, "magnetic_order_without_4f_moments": "none"}, "run_times": {"this_property": ["Our DFT code, HSE06 single point with band energies (20 atoms, 36 k-points, bands at 3 k-points): 18 min on 32 vCPUs (AMD EPYC)."]}}